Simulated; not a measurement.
{"formula": "Tl2Cu2NiF6", "space_group": "C2/m", "property": "magnetic ordering temperature, exchange couplings and magnons", "method": {"name": "r²SCAN+U (U = 2.4 eV on Ni) fit to collinear orders' energies, with a classical Monte Carlo", "program": "The DFT code and UppASD 6.0.2", "known_error": "On oxides and fluorides with a U it was mostly too low, and came within a quarter of the measured ordering temperature for 7 of 9 in our first test but only 1 of 11 in a second, where it gave 0.1 to 2 times the measured one, and it was far too high for a ferromagnetic iodide."}, "notes": ["These values belong to the calculated collinear order, which may well not be the real one, and another order would have others.", "The couplings are from the energies of collinear orders, with the relaxed crystal held. 10 runs were made, in cells of up to 22 atoms. The k-meshes have 30 to 36 points.", "They are fitted to E = −Σ J e·e over pairs of unit vectors, so a positive J favours parallel spins. There are 5 couplings, out to 8.7 Å, which take in those of longer bonds. They have as many terms as there are energies, so nothing tests the fit.", "The model leaves out anisotropy, which can hold a collinear order against a small gain.", "The Curie–Weiss temperature is much rougher than an ordering temperature, and can have the wrong sign where couplings compete.", "A coupling's neighbours are the number of such pairs that an atom of its first site has, on average.", "With the same couplings, quantum spins S would have mean-field and Curie–Weiss temperatures (S + 1)/S times as large as these classical ones.", "With a U the couplings and magnons may still be too strong. Classical spins order too low, which can hide that in the temperature.", "The values leave out spin–orbit coupling.", "The remaining notes are on the crystal's structure and ground state.", "In our tests on five chlorides and bromides, the gap in r²SCAN with a U was up to 1.5 eV too narrow. We have tested no fluoride, whose gap may be several eV too narrow.", "With spin–orbit coupling a gap in r²SCAN+U is usually too narrow, so it needn't be nearer the real one than the gap without.", "r²SCAN+U can choose the wrong magnetic order, or give one to a crystal that really has none."], "caution": "Some of these results are doubtful; see the notes after them.", "structure": {"cell": {"a": 10.638, "b": 5.721, "c": 6.6, "beta": 125.24}, "sites": [["Tl", "4i", 0.2333, 0, 0.7794], ["Cu", "4i", 0.4025, 0, 0.5597], ["Ni", "2a", 0, 0, 0], ["F", "4i", 0.2318, 0, 0.2233], ["F", "8j", 0.0254, 0.2486, 0.8115]], "relaxed_in": "r²SCAN+U (U = 2.4 eV on Ni)", "starting_structure": "a calculated one from the Alexandria database"}, "values": {"neel_temperature_K": null, "mean_field_temperature_K": null, "curie_weiss_temperature_K": -14, "model_keeps_the_order": false, "magnon_bandwidth_meV": null, "mean_spins_with_what_they_induce_μB": {"Ni": 2.0}, "chief_couplings": [{"pair": "Ni–Ni", "distance_Å": 5.72, "neighbours": 2, "spins": "opposed", "J_meV": -0.76}, {"pair": "Ni–Ni", "distance_Å": 6.04, "neighbours": 4, "spins": "half opposed", "J_meV": -0.31}, {"pair": "Ni–Ni", "distance_Å": 6.29, "neighbours": 4, "spins": "half opposed", "J_meV": -0.13}, {"pair": "Ni–Ni", "distance_Å": 6.6, "neighbours": 2, "spins": "opposed", "J_meV": -0.12}, {"pair": "Ni–Ni", "distance_Å": 8.7, "neighbours": 2, "spins": "parallel", "J_meV": -0.09}]}, "ground_state": {"method": "r²SCAN+U", "program": "dft", "energy_above_hull_meV_per_atom": 120, "magnetic_order": "antiferromagnetic"}, "notes_on_the_results": {"notes": ["All of one atom's couplings add up to: Ni +1.57 meV. In such a sum each counts as positive where it favours this order. In the model, parallel spins lie 2.6 meV per spin above this order, with the structure held.", "Cooled in UppASD, the model ends in a spiral or canted state, 0.21 meV per spin below this order. That gain is 20.8% of the cooled state's energy. In that state the Ni–Ni pairs at 6.04 Å that are parallel in this order have a mean cosine of −0.14, and the Ni–Ni pairs at 6.04 Å that are opposed in this order have a mean cosine of −0.11.", "In a classical Monte Carlo (UppASD) the cooled state orders at 4.0 K, against 7.7 K in mean field. Since that state isn't the collinear order that was calculated, neither of its temperatures is given as a value."]}, "run_times": {"this_property": ["r²SCAN+U single point, 6 runs (22 atoms, spin-polarised): from 12 s (36 k-points) to 24 s (32 k-points) on 16 vCPUs (Intel Xeon), summing to 1.7 min.", "r²SCAN+U single point, 4 runs (22 atoms, 30 k-points, spin-polarised): 27 to 41 s each on 4 vCPUs (Intel Xeon), summing to 2.3 min.", "UppASD, classical Heisenberg Monte Carlo temperature scan with the model's ground state (2 spins and 14 couplings per cell, supercells of some thousands of spins): 24 s on 16 vCPUs (Intel Xeon).", "Together these used 43 vCPU-minutes."]}}